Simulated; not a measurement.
{"formula": "Ag2O3", "space_group": "Fdd2", "property": "point defect", "of": {"defect": "interstitial Ag"}, "method": {"name": "r²SCAN supercell at one k-point, searched from several starting structures in PBEsol, relaxed in VASP, given its energies by single points in our DFT code, corrected for its size, and set against HSE06's band edges", "program": "VASP 6.6.1 for the supercells' structures, with our DFT code for their energies, our DFT code for the band edges and the permittivity, and pydefect 0.10.1 for the correction", "known_error": "This sort of defect wasn't checked systematically, but donors' levels deeper than 0.1 eV were 0.4 eV from measured ones on average, and anion vacancies' 0.6 eV; formation energies were 0.5 eV off for Schottky and Frenkel pairs, nearly all in halides, and a like calculation of neutral oxygen vacancies was 0.8 eV off. All those tests but the oxygen vacancies' had VASP's energies for the supercells, and not our DFT code's. The cells weren't relaxed again in our DFT code, which would usually change the energies only slightly."}, "notes": ["Charges from +4 to +1 were calculated, in a supercell of 80 atoms whose images lie 10.5 Å apart. There, at one mean-value k-point, away from Γ, VASP relaxed 17 defect structures with PBEsol, and then, with r²SCAN, the best at each charge that the defect held. A relaxation stops, often at its first step in the second functional, once it is predicted to gain under 4 meV more in the first or 8 meV in the second, and that gain is counted. One that runs out of steps may have up to 50 meV left. The size correction (after Kumagai and Oba) uses a static permittivity of 9.2 to 15.6 by axis.", "Where Ag has a partly filled d or f shell, its levels are less sure, since r²SCAN misplaces such a shell.", "The remaining notes are on the crystal's structure and ground state.", "In our tests on oxides and fluorides of Cu or Ag that is beyond divalent, the gap in r²SCAN was typically 45 to 65% narrower than HSE06's, which may itself be too wide."], "caution": "Some of these results are doubtful; see the notes after them.", "structure": {"cell": {"a": 10.495, "b": 12.902, "c": 3.695}, "sites": [["Ag", "16b", 0.1175, 0.2035, 0], ["O", "8a", 0, 0, 0.0864], ["O", "16b", 0.0173, 0.3323, 0.1199]], "relaxed_in": "r²SCAN", "starting_structure": "a measured one from the Crystallography Open Database"}, "values": {"host_band_gap_eV": 1.75, "stable_charges": null, "transition_levels": [{"charges": "+2/+1", "above_valence_band_eV": 1.44, "below_conduction_band_eV": 0.31}, {"charges": "+1/0", "above_valence_band_eV": null, "below_conduction_band_eV": null}], "formation_energy_with_fermi_level_at_valence_band_top_eV": {"+4": -0.96, "+2": -1.38, "+1": 0.07, "0": null}, "formation_energy_with_fermi_level_in_mid_gap_eV": 0.38, "growth_for_these_energies": {"chemical_potentials_from_elements_at_0_K_eV": {"Ag": -0.31}, "in_equilibrium_with": ["the phases into which the crystal would decompose, in its place", "solid AgO from the Materials Project"]}, "unpaired_electrons": {"+2": 1, "+1": 0}}, "ground_state": {"method": "r²SCAN", "program": "our DFT code", "energy_above_hull_meV_per_atom": 86, "magnetic_order": "none"}, "notes_on_the_results": {"notes": ["Aligned by the mean electrostatic potential, HSE06's valence-band top lies 0.86 eV below r²SCAN's, and its conduction-band bottom 0.21 eV above r²SCAN's, whose gap is 0.68 eV with the supercell's settings. Unless it is said below, a deep level stays put while those edges move, so its depth changes by that edge's shift.", "The formation energies and levels are from single points in our DFT code with r²SCAN, at the same k-point, on the structures that VASP relaxed: the perfect cell's and the defect's at charges of +4, +3, +2 and +1. The elements' energies are our DFT code's too, as the chemical potentials are. The structures, the spins, the orbitals that decide which states count, the band masses and the relaxation that follows a capture are VASP's. So are r²SCAN's own gap and band edges above.", "The level (+1/0) isn't settled: at a charge of 0, not every starting structure settled in the search for a distortion that traps its electron. It isn't known whether the defect can turn negative. At a charge of +1 the electron has a wide orbital made of the band's own states, so that electron's energy is counted from the conduction-band bottom, and moves with it from r²SCAN to HSE06.", "At a charge of +2, with one unpaired electron and 44% of the atoms' spin on one Ag and one O, it has 4 O at 2.07 to 2.24 Å, and one Ag atom has moved 1.2 Å away from it. At a charge of +1, it has 4 O at 2.01 to 2.05 Å, and one Ag atom has moved 1.5 Å away from it.", "By these energies the crystal can't form from O₂ at 1000 K and 1 bar (−1.10 eV for O), so, of the growths that its competing phases allow, the one that needs the least of that gas is taken, whether or not it is the best. These energies put the crystal 80 meV per atom above its competing phases of other formulas, so it is taken as level with them, which narrows the chemical potentials' range or fixes them. From its element at 0 K, whatever else that would form, it costs 0.31 eV less.", "The following capture's numbers are only for information, and aren't settled, since a carrier has a wide orbital, which so small a cell confines. At a charge of +1 the defect can capture a hole from the valence-band top, which frees 1.44 eV. The atoms then move, by 1.2 amu^½ Å in mass-weighted distance, and give 0.07 eV to phonons, so the emission peaks at 1.37 eV. Of that relaxation, 0.03 eV is the correction for the cell's size, mostly for the ions' polarisation beyond it. The motion and its forces are only those within the cell. They relax too little within the cell for the phonons' energy to be told from noise, but by a classical estimate the band is 0.15 eV wide at half its height at 300 K. As it came, that energy is 42 meV, for a Huang–Rhys factor of 1.8, which is only for information. The two states' parabolas cross 6.3 eV up, which is the classical barrier to capture without light. Any error in HSE06's gap passes into these energies.", "These further numbers aren't settled. With a calculated band mass of 0.88 free-electron masses, a hydrogen-like model would bind the electron at a charge of 0 by roughly 0.075 eV.", "A separate search, for the crystal's doping limits, found this defect lower, with a formation energy at the valence-band top of −1.90 eV at a charge of +3 (for a charged state, that is VASP's energy plus the two codes' difference in this study). So which charges are stable isn't settled, nor is any level or energy that this undercuts.", "These numbers aren't settled, and are only for information. The charges that came out stable are +2, +1 and 0. With the Fermi level at the valence-band top, the formation energy came out at −1.35 eV at a charge of +3 and 1.74 eV or less at 0. A bound isn't a run's energy, but that of the next charge with a weakly bound carrier added.", "With the Fermi level less than 0.69 eV above the valence-band top its energy is below zero, so it would form until it had pushed the Fermi level back. No growth is in equilibrium with so unstable a crystal. Its own atoms' chemical potentials are on average 0.08 eV higher than those that are used, and one element's may be many times that, which would shift the formation energies, but not the levels.", "At a charge of +4, where it isn't stable, the last carriers may be the band's own, which only so small a cell holds near the defect. The size correction reaches 2.5 eV, so the energy at a charge of +4 is less sure. Each charge's spin was chosen at a k-point that splits degenerate levels, and in PBEsol unless another came close there, so a higher one may be the true one. Only its likeliest places were calculated, so a lower one may have been missed. Only the nearest neighbours are listed, so longer bonds may be left out."]}, "run_times": {"this_property": ["Our DFT code, r²SCAN single point (10 atoms, 81 k-points): 11 s on 4 vCPUs (AMD EPYC).", "Our DFT code, HSE06 single point with band energies (10 atoms, 192 k-points, bands at 5 k-points): 1.9 min on 16 vCPUs (AMD EPYC).", "Our DFT code, r²SCAN single point with band energies (10 atoms, 192 k-points, bands at 4 k-points): 13 s on 4 vCPUs (AMD EPYC).", "Our DFT code, r²SCAN DFPT Γ-point phonons, permittivity and Born charges with their ground state (10 atoms, 192 k-points, further k-points of its own for the field's response): 2.8 min on 4 vCPUs (Intel Xeon Platinum 8488C).", "pydefect, finite-size charge corrections, 24 runs: 2 s each on 4 vCPUs (Intel Xeon), summing to 48 s.", "Our DFT code, r²SCAN single point, 5 runs (1 k-point): from 39 s (80 atoms) to 2.3 min (81 atoms, spin-polarised, charged cell) on 4 vCPUs (Intel Xeon), summing to 8.6 min.", "Its runs, timed or not, include those on the perfect crystal, and any on an element, but not those behind its hull of competing phases."]}}